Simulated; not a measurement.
{"formula": "C18H17FO2S", "space_group": "P-1", "property": "Bader charges", "method": {"name": "r²SCAN+rVV10, with Bader's analysis of the density", "program": "our DFT code", "known_error": "In our tests on over 100 crystals, our DFT code's and VASP's mean charges of an element differed by 0.01 e in the median, and by about 0.3 e at most, in perchlorates, where our DFT code's match a calculation with all the electrons."}, "notes": ["Sites are numbered by element in the order of the structure's list, and are given only where an element's atoms differ by 0.05 e or more.", "A Bader charge is not an oxidation state: in a salt it's usually smaller, and in an alloy it also counts how the atoms share the space.", "Our own script averages the atoms' charges, and gives any maximum of the density on a bond between two like atoms of a non-metal or metalloid to those atoms.", "The remaining notes are on the crystal's structure and ground state.", "In a crystal of molecules, the gap in r²SCAN+rVV10 was typically 35 to 45% narrower than by G₀W₀ in our tests."], "values": {"mean_charges_e": {"C": 0.05, "H": 0.06, "O": -1.25, "S": 1.39, "F": -0.69}, "charges_of_unlike_sites_e": {"C1": -0.2, "C2": 0.02, "C3": -0.01, "C4": 0.47, "C5": -0.02, "C6": -0.03, "C7": -0.18, "C8": 0.02, "C9": 0.0, "C10": -0.01, "C11": -0.01, "C12": 0.46, "C13": 0.0, "C14": -0.01, "C15": 0.38, "C16": -0.02, "C17": -0.01, "C18": 0.01, "H1": 0.11, "H2": 0.07, "H3": 0.02, "H4": 0.06, "H5": 0.02, "H6": 0.02, "H7": 0.02, "H8": 0.05, "H9": 0.06, "H10": 0.09, "H11": 0.02, "H12": 0.04, "H13": 0.06, "H14": 0.04, "H15": 0.07, "H16": 0.06, "H17": 0.11, "O1": -1.16, "O2": -1.34}, "mean_basin_volumes_Å3": {"C": 10.3, "H": 6.5, "O": 15.7, "S": 15.2, "F": 16.7}}, "structure": {"cell": {"a": 8.114, "b": 9.013, "c": 10.839, "alpha": 93.39, "beta": 106.18, "gamma": 104.96}, "sites": [["C", "2i", 0.0221, 0.1149, 0.1445], ["C", "2i", 0.0029, 0.9997, 0.7771], ["C", "2i", 0.1165, 0.8269, 0.9194], ["C", "2i", 0.1712, 0.0518, 0.7623], ["C", "2i", 0.2645, 0.3104, 0.4435], ["C", "2i", 0.2444, 0.581, 0.6003], ["C", "2i", 0.2747, 0.3783, 0.1537], ["C", "2i", 0.2696, 0.4617, 0.3919], ["C", "2i", 0.2753, 0.4348, 0.9196], ["C", "2i", 0.2669, 0.5924, 0.4678], ["C", "2i", 0.2811, 0.4786, 0.2663], ["C", "2i", 0.2879, 0.4684, 0.0575], ["C", "2i", 0.2873, 0.7386, 0.4232], ["C", "2i", 0.2835, 0.8831, 0.9022], ["C", "2i", 0.3002, 0.6247, 0.226], ["C", "2i", 0.2899, 0.877, 0.5084], ["C", "2i", 0.3073, 0.7564, 0.3009], ["C", "2i", 0.3129, 0.9972, 0.8234], ["H", "2i", 0.1053, 0.9556, 0.2726], ["H", "2i", 0.0942, 0.7379, 0.9807], ["H", "2i", 0.1301, 0.2486, 0.4452], ["H", "2i", 0.1387, 0.4189, 0.8564], ["H", "2i", 0.1591, 0.8647, 0.5232], ["H", "2i", 0.1366, 0.6284, 0.6102], ["H", "2i", 0.2122, 0.4619, 0.6205], ["H", "2i", 0.3075, 0.2348, 0.3848], ["H", "2i", 0.3121, 0.3295, 0.9019], ["H", "2i", 0.3261, 0.868, 0.2661], ["H", "2i", 0.3251, 0.9833, 0.4665], ["H", "2i", 0.3536, 0.3286, 0.5426], ["H", "2i", 0.363, 0.5312, 0.8912], ["H", "2i", 0.366, 0.6492, 0.676], ["H", "2i", 0.3925, 0.8378, 0.9501], ["H", "2i", 0.3864, 0.8904, 0.6044], ["H", "2i", 0.442, 0.0398, 0.8082], ["O", "2i", 0.3067, 0.6186, 0.1001], ["O", "2i", 0.3623, 0.1176, 0.2153], ["S", "2i", 0.2357, 0.1775, 0.1161], ["F", "2i", 0.1974, 0.1609, 0.6841]], "relaxed_in": "r²SCAN+rVV10", "starting_structure": "a measured one from the Crystallography Open Database"}, "ground_state": {"method": "r²SCAN+rVV10", "program": "our DFT code", "energy_above_hull_meV_per_atom": 199, "magnetic_order": "none"}, "notes_on_the_results": {"notes": ["The remaining notes are on the crystal's structure and ground state.", "Its volume ends 6% smaller than in the measured structure from which it began. The calculation leaves out thermal and zero-point expansion."]}, "run_times": {"this_property": ["Our DFT code, r²SCAN+rVV10 single point with Bader charges (78 atoms, 60 k-points): 80 s on 16 vCPUs (Intel Xeon)."]}}